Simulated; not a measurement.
{"formula": "Yb2AlSi2", "space_group": "P4/mbm", "property": "Bader charges", "method": {"name": "r²SCAN, with Bader's analysis of the density", "program": "our DFT code", "known_error": "In our tests on over 100 crystals, our DFT code's and VASP's mean charges of an element differed by 0.01 e in the median, and by about 0.3 e at most, in perchlorates, where our DFT code's match a calculation with all the electrons."}, "notes": ["A Bader charge is not an oxidation state: in a salt it's usually smaller, and in an alloy it also counts how the atoms share the space.", "Our own script averages the atoms' charges, and gives any maximum of the density on a bond between two like atoms of a non-metal or metalloid to those atoms.", "Electrons between the atoms, as in an electride, count as an atom's unless the density has a maximum there.", "The values leave out spin–orbit coupling.", "The remaining notes are on the crystal's structure and ground state.", "r²SCAN binds trivalent Yb too weakly, by about 0.6 eV for each Yb atom beyond its usual error, and divalent YbCl₂ by 0.4, in our tests against measurement. It also puts Yb's filled 4f levels too high, which narrows the gap of a compound of divalent Yb or closes it."], "caution": "The crystal's structure or ground state is in some doubt; see the notes after the results.", "structure": {"cell": {"a": 6.786, "c": 4.332}, "sites": [["Yb", "4g", 0.1756, 0.6756, 0], ["Al", "2b", 0, 0, 0.5], ["Si", "4h", 0.3766, 0.8766, 0.5]], "relaxed_in": "r²SCAN", "starting_structure": "a measured one from the Crystallography Open Database"}, "values": {"mean_charges_e": {"Yb": 1.3, "Al": 0.68, "Si": -1.64}, "mean_basin_volumes_Å3": {"Yb": 16.1, "Al": 16.6, "Si": 25.4}}, "ground_state": {"method": "r²SCAN", "program": "our DFT code", "energy_above_hull_meV_per_atom": 0, "magnetic_order": "none"}, "notes_on_the_results": {"notes": ["The remaining notes are on the crystal's structure and ground state.", "Learned potentials relaxed some other structures of this formula and put them higher, and DFT didn't calculate them, so one may still be lower.", "Spin–orbit coupling takes the ground state's density of states at the Fermi level from 0.92 to 2.98 per eV per atom. So large a change may come from a sharp peak, and is then unreliable."]}, "run_times": {"this_property": ["Our DFT code, r²SCAN single point with Bader charges (10 atoms, 432 k-points): 57 s on 4 vCPUs (Intel Xeon)."]}}